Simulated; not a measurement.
{"formula": "BaV4O9", "space_group": "P2/c", "property": "vacancy", "of": {"defect": "Ba vacancy", "charge": 0}, "method": {"name": "r²SCAN+U (U = 1 eV on V) supercell, relaxed in a fixed cell", "program": "dft", "known_error": ""}, "notes": ["It is in an antiferromagnetic supercell of 112 atoms that repeats every 9.7 Å.", "In the compound the chemical potential of Ba is at most its element's, and wherever it is lower, the vacancy costs less by as much.", "Only the neutral defect was calculated, though in a crystal with a gap a charged one may cost less.", "The remaining notes are on the crystal's structure and ground state.", "r²SCAN+U can choose the wrong magnetic order, or give one to a crystal that really has none.", "A U can give moments to a compound with one d electron that really has none, as it does the metal SrVO₃, and VO₂, whose ions really pair."], "caution": "The crystal's structure or ground state is in some doubt; see the notes after the results.", "structure": {"cell": {"a": 7.77, "b": 4.975, "c": 9.344, "beta": 111.35}, "sites": [["Ba", "2e", 0, 0.1721, 0.25], ["V", "4g", 0.3082, 0.2621, 0.6537], ["V", "4g", 0.4315, 0.2489, 0.0495], ["O", "2f", 0.5, 0.4522, 0.25], ["O", "4g", 0.1091, 0.3614, 0.6531], ["O", "4g", 0.2375, 0.0854, 0.0571], ["O", "4g", 0.3321, 0.407, 0.4664], ["O", "4g", 0.418, 0.0805, 0.8545]], "relaxed_in": "r²SCAN+U (U = 1 eV on V)", "starting_structure": "a measured one from the Crystallography Open Database"}, "values": {"formation_energy_with_its_atom_put_in_its_element_eV": 7.86, "element_as": "bcc Ba (space group Im-3m)", "change_of_net_moment_muB": 0.0}, "ground_state": {"method": "r²SCAN+U", "program": "dft", "energy_above_hull_meV_per_atom": 7, "magnetic_order": "antiferromagnetic"}, "notes_on_the_results": {"notes": ["Relaxing moves the nearest atoms: 12 O by 0.08 Å outwards on average.", "The crystal's gap in r²SCAN+U is 1.14 eV, and the vacancy leaves 2.0 empty states in it, about 0.6 eV above the valence band. Further empty levels lie down to about 0.3 eV under the conduction band.", "If Ba's charge in the crystal is +2, as was assumed, its vacancy leaves two holes. A U can hold them on single atoms, so relaxations were started with them on chosen atoms, and with none chosen. In the lowest, they go mainly to 1 V at 3.6 Å and 1 V at 3.7 Å from the empty site. The moment within those atoms' spheres is 0.0 μB, against 0.6 in the crystal. Of the three starts, one ended in that state. The start on 2 V at 3.6 Å ended with them on 2 V at 3.6 Å, at about the same energy. The start on 1 V at 3.6 Å and 1 V at 4.5 Å ended with them on 1 V at 3.6 Å and 1 V at 5.8 Å, at about the same energy, and with a net moment of 2.0 μB in the cell against the lowest's 0.0. No start put a lone hole on a single anion. Other placements may be lower.", "A learned potential (PET-OMat) gave DFT its first guess, and found no other low minimum by pushing the atoms around this vacancy. Two further starting structures for DFT had a new bond between two of the vacancy's anions. Those gave no clearly lower form.", "The remaining notes are on the crystal's structure and ground state.", "Learned potentials relaxed some other structures of this formula and put them higher, and DFT didn't calculate them, so one may still be lower."]}, "run_times": {"this_property": ["The learned potential PET-OMat, relaxations of a supercell with a vacancy (111 atoms, 1 defect position): 4.7 min on 16 vCPUs (AMD EPYC).", "r²SCAN+U relaxation in a fixed cell, 8 runs (111 atoms, 4 k-points, spin-polarised): from 2.5 min (8 steps) to 8.3 min (13 steps) on 16 vCPUs (AMD EPYC), summing to 48 min.", "r²SCAN+U single point, 2 runs (56 atoms, spin-polarised): 17 s (8 k-points) and 24 s (24 k-points) on 16 vCPUs (AMD EPYC).", "r²SCAN+U relaxation in a fixed cell, 2 runs (4 k-points, spin-polarised): 1.9 min (112 atoms, 7 steps) and 10 min (111 atoms, 20 steps) on 16 vCPUs (AMD EPYC).", "r²SCAN+U single point, 2 runs (111 atoms, 12 k-points, spin-polarised): 2.4 to 2.7 min each on 16 vCPUs (AMD EPYC).", "Together these used 19 vCPU-hours.", "Its runs, timed or not, include those on the perfect crystal, but not any shared ones behind its element's energy."]}}